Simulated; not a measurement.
{"formula": "BaScB12", "space_group": "Fm-3m", "property": "electric field gradients and quadrupole couplings", "method": {"name": "r²SCAN", "program": "dft", "known_error": "In our tests on 74 crystals, 83 quadrupole couplings of various elements lay typically 10% from the measured ones, and within 25% four times in five, though small ones can be far off."}, "notes": ["The gradients are for atoms at rest. Vzz is the tensor's principal value of largest size. A coupling is the size of eQVzz/h, for the isotope's tabulated quadrupole moment Q (Stone, IAEA, INDC(NDS)-0833, 2021)."], "values": {"sites": {"Ba": {"Vzz_1e21_V_per_m2": 0.0}, "Sc": {"Vzz_1e21_V_per_m2": 0.0}, "B": {"Vzz_1e21_V_per_m2": -1.17, "asymmetry": 0.18, "Vzz_axis": "along ⟨100⟩ (towards a neighbouring B)", "isotope": "11B", "quadrupole_coupling_size_MHz": 1.15, "highest_NQR_line_MHz": 0.577}}}, "structure": {"cell": {"a": 8.324}, "sites": [["Ba", "4a", 0, 0, 0], ["Sc", "4b", 0.5, 0.5, 0.5], ["B", "48g", 0.1008, 0.25, 0.25]], "relaxed_in": "r²SCAN", "starting_structure": "a calculated one from the Alexandria database"}, "ground_state": {"method": "r²SCAN", "program": "dft", "energy_above_hull_meV_per_atom": 86, "magnetic_order": "none"}, "notes_on_the_results": {"notes": ["By Löwdin's projections, B's p orbital along the axis of Vzz holds 0.92 electrons, and the two across it 0.78 each on average. These counts move charge from anions to cations, so they compare only between sites with like neighbours, and to about 0.03 electron. In our tests an imbalance of under 0.2 electron followed the gradient poorly."]}, "run_times": {"this_property": ["r²SCAN single point with electric field gradients, 2 runs (14 atoms): 10 s (11×11×11 k-mesh) and 13 s (9×9×9 k-mesh) on 4 vCPUs (Intel Xeon).", "r²SCAN single point (14 atoms, 9×9×9 k-mesh, spin-polarised): 55 s on 4 vCPUs (Intel Xeon).", "Together these used 5.2 vCPU-minutes."]}}